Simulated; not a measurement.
{"formula": "Co3Rh3Pt2", "space_group": "Pmmm", "property": "magnetic ground state among collinear orders", "method": {"name": "r²SCAN", "program": "dft", "known_error": "On metals of V to Ni other than oxides and halides in our tests, it told rightly whether a magnet has a net moment or is an antiferromagnet in 82 of 96, made strong magnets' net moments 14% too large on average, and gave moments to 13 of 22 that have no magnetic order. Its competing phases and elements may have used any of our builds. Put on one zero, their energies agreed within 0.13 meV per atom in nine of ten, but about one magnetic run in fifty ended in another state."}, "notes": ["The moments are spins alone, and a site's is that within a sphere whose radius is about 0.4 of its atom's shortest bond.", "A label such as Co1 counts that element's sites, in the structure's order.", "The values with spin–orbit coupling rest on a further run, with no atom moved and the spins started along c. All the others leave it out.", "Moments that are too large can reverse the polarisation's sign, as they do in iron.", "r²SCAN puts the magnetic metals Cr, Fe and Co too low in energy beside many of their compounds, so one that has been made can seem unstable, most of all where that element is among its competing phases.", "In our tests r²SCAN made most magnetic metals' net moments too large, a few by over half. A weak moment can be several times too large, and even a large one may not be real.", "The magnetic orders were compared without spin–orbit coupling, which is strong on Rh, and can change which is lowest."], "caution": "Some of these results are doubtful; see the notes after them.", "structure": {"cell": {"a": 3.755, "b": 3.797, "c": 7.504}, "sites": [["Co", "1a", 0, 0, 0], ["Co", "2r", 0, 0.5, 0.2443], ["Rh", "1c", 0, 0, 0.5], ["Rh", "1f", 0.5, 0.5, 0], ["Rh", "1h", 0.5, 0.5, 0.5], ["Pt", "2s", 0.5, 0, 0.2454]], "relaxed_in": "r²SCAN", "starting_structure": "a calculated one from the Alexandria database"}, "values": {"magnetic_order": "ferromagnetic", "kind_of_order_is_decided_in_this_method": true, "net_moment_μB_per_formula_unit": 9.16, "magnetisation_T": 1.0, "site_moments_μB": {"Co1": 2.18, "Co2": 2.22, "Rh1": 0.75, "Rh2": 0.88, "Rh3": 0.78, "Pt": 0.32}, "spin_polarisation_at_fermi_level_percent": -24, "with_spin_orbit": {"sizes_of_spin_moments_μB": {"Co": 2.2, "Rh": {"from": 0.75, "to": 0.88}, "Pt": 0.32}, "net_spin_moment_μB_per_formula_unit": 9.16}, "without_it_on_the_same_k_points": {"sizes_of_spin_moments_μB": {"Co": 2.21, "Rh": {"from": 0.79, "to": 0.9}, "Pt": 0.33}, "net_spin_moment_μB_per_formula_unit": 9.28}, "list_of_orders": [{"order": "parallel spins", "energy_meV_per_magnetic_atom": 0}, {"order": "spins opposed in none of the Co1–Co2 pairs at 2.64 Å, all of the Co1–Co1 pairs at 3.75 Å and all of the Rh1–Rh1 pairs at 3.75 Å (0.5 μB on only 1/3 of the Rh)", "energy_meV_per_magnetic_atom": 94}, {"order": "spins opposed in none of the Co1–Co2 pairs at 2.64 Å and all of the Co1–Co1 pairs at 3.75 Å (no moment on Rh)", "energy_meV_per_magnetic_atom": 96}]}, "ground_state": {"method": "r²SCAN", "program": "dft", "energy_above_hull_meV_per_atom": 29}, "notes_on_the_results": {"notes": ["By their coarse meshes of k-points, the list's energies can be several meV off.", "The polarisation is averaged over about 0.1 eV, and is negative since it favours the minority spin.", "This is the lowest state found from 26 collinear starts. The list's distances and energies, per Co, are from rougher runs with fewer k-points, on the structure relaxed from parallel spins. With the two compared states relaxed and with the full k-points, the best other state lies 92 meV per Co higher. The list leaves out further states, from +115 up."]}}